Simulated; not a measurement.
{"formula": "Rb3CaPu2S6", "space_group": "C2/m", "property": "magnetic ground state among collinear orders", "method": {"name": "r²SCAN+rVV10", "program": "dft", "known_error": "On compounds of Ce, Yb and the actinides in our tests, it told rightly whether a magnet has a net moment or is an antiferromagnet in 29 of 41, and gave moments to 30 of 43 that have no magnetic order."}, "notes": ["The moments are spins alone, and a site's is that within a sphere whose radius is about 0.4 of its atom's shortest bond.", "A label such as S1 counts that element's sites, in the structure's order.", "The values with spin–orbit coupling rest on a further run, with no atom moved and the spins started along c. All the others leave it out. A small change in an actinide's spin doesn't show that the coupling matters little.", "The polarisation is averaged over about 0.1 eV.", "A partly filled 5f shell has several states in r²SCAN, and a calculation can end in one that is up to 0.1 eV per atom above the lowest, with another gap and another ranking of the magnetic orders.", "The moments on plutonium are the spins alone, without the orbital moment, which opposes the spin and is usually as large or larger. The real moments on plutonium, and their order, may be quite different, or they may vanish. With five 5f electrons plutonium's real moment is about 1 μB at most, and with six it is zero, so a larger spin here doesn't mean a larger real moment.", "r²SCAN+rVV10 can give a metal moments that are too large, or that the real one lacks, and can choose the wrong order."], "caution": "Some of these results are doubtful; see the notes after them.", "values": {"magnetic_order": "ferromagnetic", "kind_of_order_is_decided_in_this_method": false, "net_moment_μB_per_formula_unit": 9.0, "magnetisation_T": 0.31, "site_moments_μB": {"Pu": 4.4, "S1": -0.07, "S2": -0.07}, "spin_polarisation_at_fermi_level_percent": 100, "whole_band_gap_of_the_insulating_spin_eV": 3.22, "with_spin_orbit": {"sizes_of_spin_moments_μB": {"Pu": 4.2}, "net_spin_moment_μB_per_formula_unit": 8.69}, "without_it_on_the_same_k_points": {"sizes_of_spin_moments_μB": {"Pu": 4.4}, "net_spin_moment_μB_per_formula_unit": 9.0}, "list_of_orders_from_another_structure_or_filling": [{"order": "spins opposed in half of the Pu–Pu pairs at 4.11 Å, none at 4.15 Å and half at 7.93 Å", "energy_meV_per_magnetic_atom": -18.4}, {"order": "spins opposed in none of the Pu–Pu pairs at 4.11 Å, all at 4.15 Å and none at 7.93 Å", "energy_meV_per_magnetic_atom": -18.0}, {"order": "spins opposed in none of the Pu–Pu pairs at 4.11 Å, all at 4.15 Å and all at 7.93 Å", "energy_meV_per_magnetic_atom": -17.8}, {"order": "spins opposed in half of the Pu–Pu pairs at 4.11 Å, none at 4.15 Å and none at 7.93 Å", "energy_meV_per_magnetic_atom": -17.1}, {"order": "parallel spins", "energy_meV_per_magnetic_atom": 0}, {"order": "spins opposed in all of the Pu–Pu pairs at 4.11 Å, none at 4.15 Å and all at 7.93 Å", "energy_meV_per_magnetic_atom": 8.4}]}, "structure": {"cell": {"a": 7.112, "b": 12.396, "c": 7.945, "beta": 107.59}, "sites": [["Rb", "2a", 0, 0, 0], ["Rb", "4g", 0, 0.338, 0], ["Ca", "2d", 0, 0.5, 0.5], ["Pu", "4h", 0, 0.1672, 0.5], ["S", "4i", 0.2185, 0, 0.6922], ["S", "8j", 0.237, 0.3279, 0.6953]], "relaxed_in": "r²SCAN+rVV10", "starting_structure": "a calculated one from the Alexandria database"}, "ground_state": {"method": "r²SCAN+rVV10", "program": "dft", "energy_above_hull_meV_per_atom": 0}, "notes_on_the_results": {"notes": ["By their coarse meshes of k-points, the list's energies can be several meV off.", "The runs in the list of orders had another structure, spin state or filling of the orbitals than the ground state, so their energies don't measure the coupling of its spins.", "The magnetic order is undecided, since an order that lay near or below parallel spins in rougher runs has no final run on this structure. The values are for the lowest that has one.", "This is the lowest state found from 11 collinear starts. The list's distances and energies, per Pu, are from rougher runs with fewer k-points, on the structure to which parallel spins first relaxed. With the two compared states relaxed and with the full k-points, the best other state lies 7.1 meV per Pu higher. The list leaves out further states, from −11.9 up.", "Parallel spins gain 28 meV per Pu by a distortion that changes the crystal's symmetry, to which an opposed order led. Much of that gain may come from another filling of the f orbitals, and not from the atoms' moves.", "A distortion to a lower symmetry strains the crystal by up to 0.7% and shifts atoms by up to 0.02 Å, which is averaged out in the structure that is given.", "Another order, which lay 11.9 meV per Pu below parallel spins in the rougher runs, has no final run on this state's structure. So their lead may be smaller.", "The ground state's Fermi level lies less than 0.1 eV above a gap of about 0.6 eV, with 1 electron between them for every 12 atoms. It is a half-metal, with its gap in the minority spin. r²SCAN puts the filled 5f levels of plutonium too high and the empty ones too low, which can close a gap, and then makes its magnetic order and spin polarisation unreliable."]}}